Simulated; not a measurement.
{"formula": "Cr2Ni5Ir2", "space_group": "P-1", "property": "relaxed structure and formation energy", "method": {"name": "r²SCAN", "program": "dft", "known_error": "On magnetic metals in our tests, it missed measured formation enthalpies by 0.08 eV per atom and volumes by 2% on average. Its competing phases and elements may have used any of our builds. Put on one zero, their energies agreed within 0.13 meV per atom in nine of ten, but about one magnetic run in fifty ended in another state."}, "notes": ["A learned potential took the relaxation's first steps, and DFT finished it. No distortion of lower symmetry was looked for, except any that an order of spins or orbitals brings, so the crystal may be unstable against one.", "The values with spin–orbit coupling rest on a further run, with no atom moved and the spins started along c. All the others leave it out.", "The hull is built from a list of measured and predicted phases of these elements, in the same method. Most of those were relaxed by a learned potential and then loosely by DFT, which in a few left the potential's cell as it was.", "In our tests the cohesive energies of 22 transition metals missed by 0.4 eV per atom on average, and a compound carries its elements' errors in proportion.", "The states at the Fermi level are averaged over about 0.1 eV.", "A label such as Ni1 counts that element's sites, in the structure's order.", "The formation energy is relative to antiferromagnetic bcc Cr, ferromagnetic fcc Ni and fcc Ir.", "Our list of phases has no other structure of this formula, so none was compared.", "r²SCAN puts the magnetic metals Cr, Fe and Co too low in energy beside many of their compounds, so one that has been made can seem unstable, most of all where that element is among its competing phases. In our tests, the formation energies of CoSb, Co₂P, Zr₂Co, HfCo₂, FeGe, FeSi and Cr₃Si lay about 0.1 to 0.2 eV per atom above measured ones, but those of Pt's alloys with Cr or Fe (CrPt₃, FePt, FePt₃ and Fe₃Pt) lay about as far below.", "r²SCAN can give a metal moments that are too large, or that the real one lacks, and can choose the wrong order."], "structure": {"cell": {"a": 4.419, "b": 4.447, "c": 5.726, "alpha": 82.79, "beta": 75.22, "gamma": 80.52}, "sites": [["Cr", "2i", 0.4412, 0.887, 0.2265], ["Ni", "1a", 0, 0, 0], ["Ni", "2i", 0.1071, 0.2265, 0.5522], ["Ni", "2i", 0.214, 0.4443, 0.1113], ["Ir", "2i", 0.3282, 0.672, 0.678]], "relaxed_in": "r²SCAN", "before_relaxation": {"source": "a calculated one from the Alexandria database", "space_group": "P-1", "cell": {"a": 4.441, "b": 4.451, "c": 5.702, "alpha": 82.43, "beta": 74.99, "gamma": 81.01}, "sites": [["Cr", "2i", 0.4462, 0.8866, 0.2291], ["Ni", "1a", 0, 0, 0], ["Ni", "2i", 0.1008, 0.2215, 0.5611], ["Ni", "2i", 0.222, 0.4355, 0.1093], ["Ir", "2i", 0.338, 0.6779, 0.6712]]}}, "values": {"formation_energy_eV_per_atom": -0.018, "energy_above_hull_meV_per_atom": 93, "cohesive_energy_eV_per_atom": 4.96, "band_gap_eV": 0.0, "states_at_fermi_level_per_eV_per_atom": 0.99, "unenhanced_sommerfeld_coefficient_mJ_per_K2_per_mol_of_atoms": 2.32, "density_g_per_cm3": 12.14, "volume_Å3_per_atom": 11.88, "magnetic_order": "antiferromagnetic", "kind_of_order_is_decided_in_this_method": true, "net_moment_μB_per_formula_unit": 0.0, "formation_energy_with_spin_orbit_eV_per_atom": -0.025, "band_gap_with_spin_orbit_eV": 0.0, "states_at_fermi_level_with_spin_orbit_per_eV_per_atom": 1.01, "dimensions_of_bonding": 3, "is_polar": false, "nearest_neighbours_Å": {"Ni–Ni": 2.49, "Ni–Ir": 2.5, "Cr–Ir": 2.53}, "neighbours": {"Cr": "3 Ir (1 at 2.53, 1 at 2.57 and 1 at 2.59 Å), 8 Ni at 2.53 to 2.59 Å and 1 Cr at 2.61 Å [cuboctahedron]", "Ni1": "2 Ir at 2.50 Å, 6 Ni (2 at 2.54, 2 at 2.56 and 2 at 2.59 Å) and 4 Cr (2 at 2.56 and 2 at 2.58 Å) [cuboctahedron]", "Ni2": "5 Ni at 2.52 to 2.59 Å, 3 Cr (1 at 2.53, 1 at 2.55 and 1 at 2.58 Å) and 4 Ir at 2.55 to 2.60 Å [cuboctahedron]", "Ni3": "6 Ni at 2.49 to 2.62 Å, 3 Ir (1 at 2.50, 1 at 2.52 and 1 at 2.56 Å) and 3 Cr (1 at 2.58 and 2 at 2.59 Å) [cuboctahedron]", "Ir": "8 Ni at 2.50 to 2.60 Å, 3 Cr (1 at 2.53, 1 at 2.57 and 1 at 2.59 Å) and 1 Ir at 2.69 Å [cuboctahedron]"}, "lowest_mixture_of_other_formulas": [{"formula": "Ni", "share_of_atoms": 0.556}, {"formula": "CrIr", "space_group": "Pmma", "share_of_atoms": 0.444, "formation_energy_eV_per_atom": -0.249, "structure_is_by_analogy": true}], "energy_above_that_mixture_meV_per_atom": 93}, "run_times": {"relaxation_and_ground_state": ["The learned potential PET-OMat, first guess at the structure, which DFT may not use (9 atoms): 8 s on 4 vCPUs (Intel Xeon).", "r²SCAN single point (9 atoms, 90 k-points, spin-polarised): 2.7 min on 4 vCPUs (Intel Xeon).", "r²SCAN single point (9 atoms, 432 k-points, spin-polarised, light settings): 55 s on 16 vCPUs (AMD EPYC).", "r²SCAN relaxation, 3 runs (spin-polarised, 6 steps): from 24 s (9 atoms, 420 k-points) to 55 s (18 atoms, 196 k-points) on 16 vCPUs (AMD EPYC), summing to 1.9 min.", "r²SCAN single point, 25 runs: from 10 s (9 atoms, 450 k-points, spin-polarised, light settings) to 86 s (18 atoms, 420 k-points, spin-polarised) on 16 vCPUs, summing to 10 min.", "r²SCAN single point with band energies, 2 runs (18 atoms, 480 k-points, spin-polarised): 63 s (bands at 276 k-points) and 2.4 min (bands at 277 k-points) on 16 vCPUs.", "r²SCAN single point with density of states (18 atoms, 96 k-points, 768-point k-mesh for the density of states, spin-polarised): 69 s on 16 vCPUs (Intel Xeon).", "r²SCAN+SOC single point with density of states (18 atoms, 96 k-points, 768-point k-mesh for the density of states): 3.0 min on 16 vCPUs (AMD EPYC).", "Together these used 5.8 vCPU-hours."]}}